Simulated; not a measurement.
{"title": "On β-ZrF₄(100) with one added ZrF₄ unit, one Zr atom takes 2 N₂H₄", "sort": "ligand addition", "process": "A model of a step in thermal atomic layer etching. Materials and reagents are varied systematically, so this pair needn't be a known or workable etch.", "surface": "β-ZrF₄(100) with one added ZrF₄ unit. The reacting atom is the added Zr. As prepared it has 6 F as neighbours, of which 2 F are terminal. But the starting surface here is a rebuilt form that a search found, 0.06 eV below the prepared one in r²SCAN+rVV10, in which the Zr atom has 6 F as neighbours.", "notation": "Each energy is that of its equation's right side less the left, so it's negative where energy is released. What isn't in square brackets is a gas.", "series": [{"series": "On fluorides and fluorinated surfaces, a metal atom takes 2 N₂H₄", "what_changes": "the surface", "here": "β-ZrF₄(100) with one added ZrF₄ unit"}, {"series": "On β-ZrF₄(100) with one added ZrF₄ unit, one Zr atom takes 2 of a neutral base", "what_changes": "the ligand", "here": "N₂H₄"}, {"series": "On β-ZrF₄(100) with one added ZrF₄ unit, one Zr atom takes one N₂H₄ after another", "what_changes": "their number", "here": 2}], "method": {"slab": "The slab was cut from the crystal, at r²SCAN+rVV10's lattice, as a stoichiometric and nonpolar one whose ending the learned potential PET-MAD chose. Both its sides were relaxed in r²SCAN+rVV10 before its lowest atoms were held. One formula unit was then put on top, in the lowest place that the potential found, as a model of a rough surface. A search with that potential then led to a lower form of its top, which DFT confirmed and relaxed. For this record DFT relaxed all but the 54 held atoms of the slab's 165 (Zr₃₃F₁₃₂), in a periodic cell of 12.59 by 12.59 Å at 75° (1.54 nm²) that is 35 Å high.", "dft": "Plane-wave PAW DFT in our DFT code, with a cutoff of 570 eV (around which the plane waves fade out), the Γ point alone, Gaussian smearing of 0.02 eV and a dipole correction. Each gas is one molecule in a box, at the same cutoff. Structures were converged on r²SCAN+rVV10's own forces, to 0.03 eV/Å unless a doubt says otherwise, by our optimiser, in which a learned potential only chooses the next point. Each energy is then a single point with a search for lower electronic states, magnetic ones included. The values in HSE06-D3(BJ), rev-vdW-DF2, RPBE and ωB97M-V are such single points on r²SCAN+rVV10's structures, and not those methods' own minima or saddles. RPBE has no dispersion term, so can put a state that dispersion binds, as it does a large adsorbed molecule, far too high.", "search": "Each changed surface was searched with the potential PET-MAD-S 1.6, learned from r²SCAN without spin, with D3(BJ) added, in 336 to 480 relaxations from random starts, short hot dynamics, ligands placed anew and hops of anions. Only forms in which every ligand is whole and bonded to the reacting atom, and no other metal atom has moved by over 1.6 Å, were counted. Those counts include a deeper search, from new starts and with more moves of anions, for the surface with 2 N₂H₄ on its Zr atom and the surface without its Zr atom and 4 F. The vacancy was also searched without the limit on moves, which gained 0.1 eV at most. More starts were then made from these states' forms and their relatives' (with other ligands, or more or fewer, on this slab or a like one), and most were first relaxed and ranked with a second learned potential. Such a start led DFT to the given form of [the starting surface]. This record's counts and times leave out that ranking, and the starts that weren't kept. Molecules' shapes and spins were searched with the learned potential OrbMol-v2. DFT relaxed the lowest one or few of each, and its own lowest is given. A lower form may exist.", "crystal": "The bulk crystal is ZrF₄ in the space group C2/c, relaxed in r²SCAN+rVV10, with a 3×3×4 mesh of k-points."}, "known_errors": ["This sort of step hasn't been checked against measurements on surfaces.", "A search with twice the effort and another seed led DFT to a form of one of the changed surfaces over 0.1 eV lower in 11 of 46 repeated cases (by up to 1.33 eV). Those repeats were made without any deeper search. On halides, slabs with 1.5 to 2.1 times the atoms changed 12 cases' energies by 0.076 eV on average (2.1% of their mean size), and by at most 0.22. VASP, on the same structures and where it found the same total moments, changed 26 cases' energies by 0.035 eV on average (1.3% of their mean size), and by at most 0.18. A finer k-mesh changed 24 cases' energies by 0.007 eV on average (0.2% of their mean size), and by at most 0.08.", "With two or more ligands on the atom, one search alone can miss a far lower form. ", "Molecules and crystals passed our check of the changes between like cases, against measured or tabulated enthalpies, which include the vibrations that these energies lack. r²SCAN+rVV10's mean errors, with their shares of the enthalpies' mean size, were 0.17 eV (5%) for 19 sublimations of halides, 0.10 eV (9%) for 13 gaseous dimers and adducts, 0.31 eV (33%) for 9 gas reactions that each exchange two to four F for Cl (half of it from InF₃ alone) and 0.33 eV (35%) for 4 reactions that form gaseous acetylacetonates. In the first two groups its values mostly lie above the enthalpies. On r²SCAN+rVV10's structures the four shares were 4, 8, 50 and 52% in HSE06-D3(BJ); 11, 10, 39 and 46% in rev-vdW-DF2; 43, 42, 41 and 53% in RPBE; 4, 5, 35 and 24% in ωB97M-V.", "Energies are electronic ones, extrapolated to no smearing, with no zero-point, thermal or entropy terms and no spin–orbit coupling. They hold for this slab and coverage, and the slab's size wasn't varied for this case.", "These are differences between minima. No barrier was calculated, nor any decomposition of the ligands, and each gas is the one written molecule, though some would condense or form larger ones."], "values": [{"quantity": "energy to take up the last ligand", "definition": "[the surface with 1 N₂H₄ on its Zr atom] + N₂H₄ → [the surface with 2 N₂H₄ on its Zr atom]", "eV": {"r²SCAN+rVV10": -1.44, "HSE06-D3(BJ)": -1.3, "rev-vdW-DF2": -1.3, "RPBE": -0.63, "ωB97M-V": -1.42}, "agreement": "The 4 methods with dispersion agree on the sign, and span 0.14 eV, or 10% of r²SCAN+rVV10's value. RPBE, without dispersion, has the same sign as r²SCAN+rVV10."}, {"quantity": "energy for the atom to leave with its ligands", "definition": "[the surface with 2 N₂H₄ on its Zr atom] → [the surface without its Zr atom and 4 F] + ZrF₄(N₂H₄)₂", "eV": {"r²SCAN+rVV10": 3.55, "HSE06-D3(BJ)": 3.02, "rev-vdW-DF2": 2.67, "RPBE": 0.2, "ωB97M-V": 3.5}, "agreement": "The 4 methods with dispersion agree on the sign, and span 0.88 eV, or 25% of r²SCAN+rVV10's value. RPBE, without dispersion, has the same sign as r²SCAN+rVV10."}, {"quantity": "energy for the atom to leave as its plain halide", "definition": "[the starting surface] → [the surface without its Zr atom and 4 F] + ZrF₄", "eV": {"r²SCAN+rVV10": 2.1, "HSE06-D3(BJ)": 1.54, "rev-vdW-DF2": 1.21, "RPBE": -0.87, "ωB97M-V": 2.12}, "agreement": "The 4 methods with dispersion agree on the sign, and span 0.91 eV, or 43% of r²SCAN+rVV10's value. RPBE, without dispersion, has the opposite sign to r²SCAN+rVV10."}, {"quantity": "energy of the whole removal from this site", "definition": "[the starting surface] + 2 N₂H₄ → [the surface without its Zr atom and 4 F] + ZrF₄(N₂H₄)₂", "eV": {"r²SCAN+rVV10": -0.15, "HSE06-D3(BJ)": -0.52, "rev-vdW-DF2": -0.76, "RPBE": -2.1, "ωB97M-V": -0.07}, "agreement": "The 4 methods with dispersion agree on the sign, and span 0.69 eV, at least twice the size of r²SCAN+rVV10's value. RPBE, without dispersion, has the same sign as r²SCAN+rVV10."}, {"quantity": "energy of the whole removal from the bulk crystal", "definition": "[one Zr atom's share of the bulk crystal] + 2 N₂H₄ → ZrF₄(N₂H₄)₂", "eV": {"r²SCAN+rVV10": 0.35, "HSE06-D3(BJ)": 0.23, "rev-vdW-DF2": -0.08, "RPBE": -0.85, "ωB97M-V": 0.43}, "agreement": "The 4 methods with dispersion disagree on the sign, and span 0.51 eV, or 146% of r²SCAN+rVV10's value. RPBE, without dispersion, has the opposite sign to r²SCAN+rVV10."}], "notes": ["HSE06-D3(BJ), rev-vdW-DF2 and above all RPBE put the prepared surface below the rebuilt one, which shifts their values wherever only one side is rebuilt.", "With 1 N₂H₄, 1 of the surface's own F has gone to a new site, and that state's energy includes this, on which the methods can differ much.", "In the search for the surface with 2 N₂H₄ on its Zr atom, the learned potential met a form 0.12 eV below its own lowest, in which a ligand was no longer bonded to the reacting atom, and which DFT didn't calculate. That form was passed over, so the state may be metastable.", "With 2 N₂H₄, 1 of the surface's own F has gone to a new site, and that state's energy includes this, on which the methods can differ much."], "states": {"about": "All of these are r²SCAN+rVV10's, unless a key names another method. An atom's number is its place in the cell, and a bonded neighbour is any atom within about 1.3 times the sum of the covalent radii. A slab's gap and edges are those of the whole thin slab at its k-points, surface states and underside included, so they aren't the material's own. Where a molecule has no bound empty level, its LUMO is a state of its box. The dipole is the whole cell's, and is positive where its positive end is on top. Numbers differ from state to state. Positions are those of the reacting atom, its ligands and their bonded neighbours, or of the atoms around a vacancy, with the vacuum along +z.", "each": [{"state": "the starting surface", "formula": "Zr₃₃F₁₃₂", "other_starts_relaxed_by_dft_lie_higher_by_eV": [0.06], "bonded_neighbours_Å": {"Zr161": "F164 1.88, F146 2.00, F165 2.04, F162 2.07, F141 2.07, F163 2.08"}, "bonds_that_tie_it_to_the_surface_Å": {"Zr161": [2.0, 2.04, 2.07, 2.07, 2.08]}, "bader_charges_e": {"Zr161": 2.88}, "gap_eV": {"r²SCAN+rVV10": 5.35, "HSE06-D3(BJ)": 6.89}, "band_edges_from_the_vacuum_eV": {"r²SCAN+rVV10": {"highest_filled": -10.2, "lowest_empty": -4.84}, "HSE06-D3(BJ)": {"highest_filled": -11.37, "lowest_empty": -4.48}}, "dipole_e_Å": 0.36, "positions_Å": "F141 9.02 8.54 17.37; F146 10.94 7.50 18.76; Zr161 9.47 8.69 19.39; F162 7.69 9.72 19.18; F163 10.50 10.39 18.79; F164 9.75 8.88 21.24; F165 8.31 7.00 19.41"}, {"state": "the surface with 1 N₂H₄ on its Zr atom", "formula": "Zr₃₃N₂H₄F₁₃₂", "other_starts_relaxed_by_dft_lie_higher_by_eV": [0.38, 0.59, 0.69], "bonded_neighbours_Å": {"Zr161": "F164 1.91, F162 2.01, F146 2.06, F165 2.07, F141 2.10, N166 2.27, N167 2.31"}, "bonds_that_tie_it_to_the_surface_Å": {"Zr161": [2.01, 2.06, 2.07, 2.1]}, "ligands'_bonds_to_metal_atoms_Å": ["N₂H₄: N166–Zr161 2.27, N167–Zr161 2.31"], "rise_from_its_starting_place_Å": 0.35, "bader_charges_e": {"Zr161": 2.79, "N166": -0.81, "sum over the ligands": 0.26}, "gap_eV": {"r²SCAN+rVV10": 4.59, "HSE06-D3(BJ)": 5.8}, "dipole_e_Å": 1.29}, {"state": "the surface with 2 N₂H₄ on its Zr atom", "formula": "Zr₃₃N₄H₈F₁₃₂", "other_starts_relaxed_by_dft_lie_higher_by_eV": [0.22, 0.25, 0.26], "bonded_neighbours_Å": {"Zr161": "F164 1.94, F162 2.05, F165 2.10, F146 2.13, F141 2.17, N166 2.25, N167 2.34, N172 2.39"}, "bonds_that_tie_it_to_the_surface_Å": {"Zr161": [2.05, 2.1, 2.13, 2.17]}, "ligands'_bonds_to_metal_atoms_Å": ["N₂H₄: N166–Zr161 2.25, N167–Zr161 2.34", "N₂H₄: N172–Zr161 2.39"], "rise_from_its_starting_place_Å": 0.41, "bader_charges_e": {"Zr161": 2.77, "N166": -0.82, "N172": -0.79, "sum over the ligands": 0.39}, "gap_eV": {"r²SCAN+rVV10": 3.81, "HSE06-D3(BJ)": 5.03}, "band_edges_from_the_vacuum_eV": {"r²SCAN+rVV10": {"highest_filled": -7.2, "lowest_empty": -3.39}, "HSE06-D3(BJ)": {"highest_filled": -8.04, "lowest_empty": -3.02}}, "dipole_e_Å": 1.61, "positions_Å": "F141 7.58 9.57 19.22; F146 10.65 7.55 18.43; Zr161 9.48 8.68 19.79; F162 9.90 9.95 18.23; F164 8.79 8.59 21.61; F165 8.28 7.03 19.29; N166 11.55 8.94 20.63; N167 11.18 7.58 20.95; H168 11.61 9.54 21.44; H169 12.40 8.94 20.05; H170 11.16 7.43 21.96; H171 11.82 6.94 20.49; N172 9.57 10.93 20.62; N173 9.98 11.01 21.99; H174 8.69 11.41 20.45; H175 10.28 11.40 20.06; H176 9.31 10.45 22.52; H177 9.93 11.97 22.31"}, {"state": "N₂H₄", "formula": "N₂H₄", "other_starts_relaxed_by_dft_lie_higher_by_eV": [0.12], "bader_charges_e": {"N1": -0.69}}, {"state": "the surface without its Zr atom and 4 F", "formula": "Zr₃₂F₁₂₈", "other_starts_relaxed_by_dft_lie_higher_by_eV": [0.28], "bonded_neighbours_Å": {"F141": "Zr21 1.88", "F160": "Zr23 1.87", "Zr21": "F141 1.88, F142 1.91, F114 2.12, F111 2.14, F127 2.17, F110 2.21, F128 2.25", "Zr30": "F147 1.87, F128 2.02, F117 2.04, F134 2.04, F139 2.05, F109 2.12", "Zr26": "F148 1.87, F118 2.07, F122 2.08, F120 2.08, F125 2.10, F126 2.15, F121 2.20", "Zr22": "8 F at 2.07 to 2.14"}, "gap_eV": {"r²SCAN+rVV10": 5.56, "HSE06-D3(BJ)": 7.06}, "dipole_e_Å": 0.02, "positions_Å": "Zr21 5.99 9.62 17.95; Zr22 8.85 8.41 15.14; Zr26 12.36 7.21 17.04; Zr30 7.30 5.73 17.91; F141 6.92 10.15 19.50; F160 11.33 11.30 18.92"}, {"state": "ZrF₄(N₂H₄)₂", "formula": "ZrN₄H₈F₄", "other_starts_relaxed_by_dft_lie_higher_by_eV": [0.1], "bonded_neighbours_Å": {"Zr1": "F3 1.92, F2 1.93, F4 1.97, F5 1.97, N6 2.42, N12 2.47"}, "bader_charges_e": {"Zr1": 2.76, "F2": -0.72, "F3": -0.71, "F4": -0.74, "F5": -0.74, "N6": -0.79, "N12": -0.76}, "homo_lumo_gap_eV": {"r²SCAN+rVV10": 5.71, "HSE06-D3(BJ)": 6.56}, "positions_Å": "Zr1 8.15 7.45 7.94; F2 8.96 6.70 6.36; F3 6.71 6.28 8.47; F4 7.18 8.94 7.10; F5 9.52 6.95 9.27; N6 7.78 8.94 9.81; N7 6.65 9.83 9.73; H8 8.67 9.43 9.90; H9 7.66 8.36 10.63; H10 6.89 10.71 10.18; H11 6.50 10.00 8.75; N12 9.93 9.12 7.61; N13 10.61 9.48 8.83; H14 10.55 8.75 6.90; H15 9.49 9.96 7.24; H16 10.80 8.59 9.29; H17 11.50 9.93 8.62"}, {"state": "ZrF₄", "formula": "ZrF₄", "bonded_neighbours_Å": {"Zr1": "F5 1.90, F3 1.90, F2 1.90, F4 1.90"}, "bader_charges_e": {"Zr1": 2.75, "F5": -0.69}}]}, "run_times": ["r²SCAN+rVV10 relaxation in our DFT code, with the learned potential PET-MAD choosing the steps, 14 runs (160 to 177 atoms): 61 to 457 s each on 16 vCPUs (AMD EPYC, AMD EPYC 9755, Intel Xeon).", "r²SCAN+rVV10 single point in our DFT code, with a search for lower electronic states, 14 runs (160 to 177 atoms): 142 to 423 s each on 16 vCPUs (AMD EPYC, AMD EPYC 9755, Intel Xeon, Intel Xeon 6975P-C).", "search for low forms with the learned potential PET-MAD and D3(BJ), 7 runs (160 to 177 atoms): 2,609 to 4,687 s each on 16 vCPUs (AMD EPYC, Intel Xeon).", "search for low forms with the learned potential PET-MAD and D3(BJ) (165 atoms): 3,458 s on 32 vCPUs (AMD EPYC).", "rev-vdW-DF2 single point in our DFT code, with a search for lower electronic states, 5 runs (160 to 177 atoms): 96 to 187 s each on 16 vCPUs (AMD EPYC, AMD EPYC 9755, Intel Xeon).", "RPBE single point in our DFT code, with a search for lower electronic states, 5 runs (160 to 177 atoms): 56 to 146 s each on 16 vCPUs (AMD EPYC, AMD EPYC 9755).", "HSE06-D3(BJ) single point in our DFT code, with a search for lower electronic states, 3 runs (165 to 177 atoms): 23 to 28 s each on one H100.", "ωB97M-V single point in our DFT code, with a search for lower electronic states, 3 runs (165 to 177 atoms): 79 to 85 s each on one H100.", "search for a molecule's low forms with the learned potential OrbMol-v2, 3 runs (5 to 17 atoms): 13 to 101 s each on 8 vCPUs (AMD EPYC, Intel Xeon).", "r²SCAN+rVV10 relaxation of a molecule in our DFT code, with the learned potential OrbMol-v2 choosing the steps, 5 runs (5 to 17 atoms): 17 to 61 s each on 16 vCPUs (AMD EPYC, Intel Xeon).", "r²SCAN+rVV10 single point of a molecule in our DFT code, with a search for lower electronic states, 3 runs (5 to 6 atoms): 27 to 44 s each on 8 vCPUs (AMD EPYC).", "rev-vdW-DF2 single point of a molecule in our DFT code, with a search for lower electronic states, 2 runs (5 to 6 atoms): 20 to 45 s each on 8 vCPUs (AMD EPYC).", "RPBE single point of a molecule in our DFT code, with a search for lower electronic states, 2 runs (5 to 6 atoms): 12 to 24 s each on 8 vCPUs (AMD EPYC).", "HSE06-D3(BJ) single point of a molecule in our DFT code, with a search for lower electronic states (6 atoms): 21 s on 8 vCPUs (AMD EPYC).", "ωB97M-V single point of a molecule in our DFT code, with a search for lower electronic states (6 atoms): 74 s on 8 vCPUs (AMD EPYC).", "HSE06-D3(BJ) single point in our DFT code, with a search for lower electronic states, 2 runs (160 atoms): 21 to 22 s each on one H200.", "ωB97M-V single point in our DFT code, with a search for lower electronic states, 2 runs (160 atoms): 59 to 61 s each on one H200.", "r²SCAN+rVV10 single point of a molecule in our DFT code, with a search for lower electronic states, 2 runs (17 atoms): 54 to 96 s each on 16 vCPUs (AMD EPYC, Intel Xeon).", "rev-vdW-DF2 single point of a molecule in our DFT code, with a search for lower electronic states (17 atoms): 90 s on 16 vCPUs (Intel Xeon).", "RPBE single point of a molecule in our DFT code, with a search for lower electronic states (17 atoms): 105 s on 16 vCPUs (Intel Xeon).", "HSE06-D3(BJ) single point of a molecule in our DFT code, with a search for lower electronic states (17 atoms): 12 s on one H100.", "ωB97M-V single point of a molecule in our DFT code, with a search for lower electronic states (17 atoms): 22 s on one H100.", "HSE06-D3(BJ) single point of a molecule in our DFT code, with a search for lower electronic states (5 atoms): 12 s on one H200.", "ωB97M-V single point of a molecule in our DFT code, with a search for lower electronic states (5 atoms): 14 s on one H200.", "r²SCAN+rVV10 single point of the bulk crystal in our DFT code, with a search for lower electronic states (30 atoms): 18 s on 16 vCPUs (AMD EPYC).", "rev-vdW-DF2 single point of the bulk crystal in our DFT code, with a search for lower electronic states (30 atoms): 11 s on 16 vCPUs (AMD EPYC).", "RPBE single point of the bulk crystal in our DFT code, with a search for lower electronic states (30 atoms): 10 s on 16 vCPUs (AMD EPYC).", "HSE06-D3(BJ) single point of the bulk crystal in our DFT code, with a search for lower electronic states (30 atoms): 23 s on one H200.", "ωB97M-V single point of the bulk crystal in our DFT code, with a search for lower electronic states (30 atoms): 36 s on one H200."]}